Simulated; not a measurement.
{"formula": "Ba6Te3SeS2", "space_group": "C2/m", "property": "point defect", "of": {"defect": "Ba vacancy", "site": ["Ba", "8j", 0.246, 0.3306, 0.73]}, "method": {"name": "r²SCAN+rVV10 supercell at one k-point, searched from several starting structures in PBEsol, corrected for its size, and set against HSE06's band edges", "program": "VASP 6.6.1, with our DFT code for the band edges and the permittivity, and pydefect 0.10.1 for the correction", "known_error": "This sort of defect wasn't checked systematically, but donors' levels deeper than 0.1 eV were 0.4 eV from measured ones on average, and anion vacancies' 0.6 eV, and localised holes were up to 0.8 eV too deep; formation energies were 0.5 eV off for Schottky and Frenkel pairs, nearly all in halides, and a like calculation of neutral oxygen vacancies was 0.8 eV off."}, "notes": ["Charges from +4 to −2 were calculated, in a supercell of 48 atoms whose images lie 12.6 Å apart. There, at one mean-value k-point, away from Γ, VASP relaxed 60 defect structures with PBEsol, and then, with r²SCAN+rVV10, the best at each charge that the defect held. A relaxation stops, often at its first step in the second functional, once it is predicted to gain under 4 meV more in the first or 8 meV in the second, and that gain is counted. One that runs out of steps may have up to 50 meV left. The size correction (after Kumagai and Oba) uses a static permittivity of 12.1 to 12.3 by axis. Of two sites it is on the one that is lowest at a charge of −2, by 0.03 eV in PBEsol. Its other charges were started only there, and on another site its levels may differ.", "At a charge of 0 or above, the vacancy's holes can bond the anions around it in many ways. So further starting structures brought those anions together, or moved one towards the empty site. The most promising new structures, if any, were also relaxed in r²SCAN+rVV10, and count where it finds them clearly lower. A still lower one isn't ruled out.", "The remaining notes are on the crystal's structure and ground state.", "The gap in r²SCAN+rVV10 is typically 20 to 30% too narrow, by our tests.", "With spin–orbit coupling a gap in r²SCAN+rVV10 is usually too narrow, so it needn't be nearer the real one than the gap without."], "caution": "Some of these results are doubtful; see the notes after them.", "structure": {"cell": {"a": 8.233, "b": 14.259, "c": 8.277, "beta": 109.37}, "sites": [["Ba", "4i", 0.2376, 0, 0.729], ["Ba", "8j", 0.246, 0.3306, 0.73], ["Te", "2a", 0, 0, 0], ["Te", "4g", 0, 0.3351, 0], ["Se", "2d", 0, 0.5, 0.5], ["S", "4h", 0, 0.167, 0.5]], "relaxed_in": "r²SCAN+rVV10", "starting_structure": "a calculated one from the Alexandria database"}, "values": {"host_band_gap_eV": 2.35, "stable_charges": [2, -1, -2], "transition_levels": [{"charges": "+2/-1", "above_valence_band_eV": 0.55, "below_conduction_band_eV": 1.8}, {"charges": "-1/-2", "above_valence_band_eV": 0.88, "below_conduction_band_eV": 1.47, "kind": "hole localised at the defect"}], "formation_energy_with_fermi_level_at_valence_band_top_eV": {"+4": 1.59, "+3": 1.44, "+2": 1.17, "+1": 1.95, "0": 2.4, "-1": 2.81, "-2": 3.68}, "formation_energy_with_fermi_level_in_mid_gap_eV": 1.33, "growth_for_these_energies": {"favours_the_defect": "most", "chemical_potentials_from_elements_at_0_K_eV": {"Ba": -4.16}, "in_equilibrium_with": ["the phases into which the crystal would decompose, in its place", "solid BaTe from the Materials Project", "solid BaTe₂ from the Materials Project"]}, "opposite_growth": {"chemical_potentials_from_elements_at_0_K_eV": {"Ba": 0.0}, "in_equilibrium_with": ["the phases into which the crystal would decompose, in its place", "elemental Ba"], "adds_to_formation_energy_eV": 4.16}, "unpaired_electrons": {"+2": 0, "-1": 1, "-2": 0}, "capture_of_a_carrier": {"charge_before": -1, "captures": "electron", "zero_phonon_line_eV": 1.47, "relaxation_energy_eV": 0.4, "mean_phonon_energy_meV": 14, "huang_rhys_factor": 27.7, "classical_barrier_to_nonradiative_capture_eV": 0.73, "emission_peak_if_radiative_eV": 1.08, "emission_width_at_300_K_eV": 0.34}}, "ground_state": {"method": "r²SCAN+rVV10", "program": "our DFT code", "energy_above_hull_meV_per_atom": 26, "magnetic_order": "none"}, "notes_on_the_results": {"notes": ["Aligned by the mean electrostatic potential, HSE06's valence-band top lies 0.28 eV below r²SCAN+rVV10's, and its conduction-band bottom 0.24 eV above r²SCAN+rVV10's, whose gap is 1.83 eV with the supercell's settings. These values leave out spin–orbit coupling, which narrows the ground state's gap by 0.23 eV. Unless it is said below, a deep level stays put while those edges move, so its depth changes by that edge's shift.", "The level (+2/−1) takes more than one electron at once (negative U), and there the charge +1 lies 0.24 eV higher and 0 lies 0.14 eV higher. At the level (−1/−2) the hole is localised on a single Te (one with 5 Ba neighbours). Its energy is taken from the orbital that it empties, in the distorted cell with that orbital filled, since r²SCAN would spread it out, and moves with the valence-band top from r²SCAN to HSE06.", "At a charge of −2, its 2 nearest S (at first 3.26 Å away) move about 0.25 Å outwards, its nearest Se (at first 3.32 Å away) moves about 0.15 Å outwards, and its 3 nearest Te (at first 3.44 to 3.48 Å away) move about 0.05 Å outwards. At a charge of +2, one Te atom nearby moves 3.0 Å, into the empty site, and then has 2 Te at 2.85 to 2.97 Å and 1 Se at 3.15 Å. At a charge of −1 the defect has the localised hole. 60% of its orbital is on one Te, with 21% in all on two more Te, up to 4.7 Å away. The first Te's 5 bonds to Ba, of 3.39 to 3.44 Å, lengthen by between 0.09 and 0.20 Å.", "At a charge of 0 it or the atoms near it can rearrange, but the best such structure that was found misses being stable by 0.14 eV where it comes nearest: one Te atom nearby moves 1.2 Å towards the site, and then has 1 Te at 2.82 Å, while one other Te atom moves 1.0 Å towards the site.", "These energies put the crystal 26 meV per atom above its competing phases of other formulas, which is within the functional's error, so it is taken as level with them, which narrows the chemical potentials' range or fixes them.", "At a charge of −1 the defect can capture an electron from the conduction-band bottom, which frees 1.47 eV. The atoms then move, by 3.6 amu^½ Å in mass-weighted distance, and give 0.40 eV to phonons, so the emission peaks at 1.08 eV. Of that relaxation, 0.17 eV is the correction for the cell's size, mostly for the ions' polarisation beyond it. The motion and its forces are only those within the cell. By the forces that set off that motion, the phonons' mean energy is 14 meV, and so the Huang–Rhys factor is 28. That makes the band 0.18 eV wide at half its height in the cold, and 0.34 eV at 300 K. The two states' parabolas cross 0.73 eV up, which is the classical barrier to capture without light. Any error in HSE06's gap passes into these energies. Stiff modes rule the phonons' mean energy, so the Huang–Rhys factor is a lower bound. In our tests in GaN, this method's emission peaks were 0.15 to 0.9 eV too low.", "With the Fermi level less than 0.51 eV below the conduction-band bottom its energy is below zero, so it would form until it had pushed the Fermi level back.", "The size correction reaches 1.5 eV, so the energy at a charge of +4 is less sure. At a charge of +2 it has in effect become Te on Ba's site beside a vacancy of Te. No barrier to that change was calculated, so a plain vacancy may persist, with other levels. Only the nearest neighbours are listed, so longer bonds may be left out."]}, "run_times": {"this_property": ["Our DFT code, r²SCAN single point, 2 runs (12 atoms): 15 s (3×3×3 k-mesh) and 36 s (100 k-points) on 4 vCPUs (AMD EPYC).", "Our DFT code, r²SCAN single point with band energies, 3 runs (12 atoms, 3×3×3 k-mesh): from 11 s (bands at 47 k-points) to 21 s (bands at 75 k-points) on 16 vCPUs (AMD EPYC), summing to 43 s.", "Our DFT code, HSE06 single point with band energies (12 atoms, 3×3×3 k-mesh, bands at 3 k-points): 3.8 min on 16 vCPUs (Intel Xeon).", "Our DFT code, r²SCAN single point with band energies (12 atoms, 36 k-points, bands at 4 k-points): 29 s on 4 vCPUs (Intel Xeon).", "Our DFT code, r²SCAN DFPT Γ-point phonons, permittivity and Born charges with their ground state (12 atoms, 32 k-points, further k-points of its own for the field's response): 98 s on 16 vCPUs (Intel Xeon).", "pydefect, finite-size charge corrections, 60 runs: 1 to 4 s each on 4 vCPUs, summing to 2.2 min.", "Its runs, timed or not, include those on the perfect crystal, and any on an element, but not those behind its hull of competing phases."]}}